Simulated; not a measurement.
{"formula": "TaCoSn", "space_group": "F-43m", "property": "Raman spectrum", "method": {"name": "harmonic modes at Γ, from force constants, Born charges and Raman tensors by perturbation theory in r²SCAN, with Placzek's formula for a powder's areas at 532 nm and 300 K, off resonance", "program": "The DFT code, with our own scripts for the modes, their symmetries and their areas", "known_error": "In our tests on 40 insulators, half of 110 measured Raman lines were met within 1.4%, and nine in ten within 7%; the line of largest area was the one that is measured strongest in 8 of 10 crystals (whose spectra we took from memory), and no efficiency was set against a measured one."}, "notes": ["Strongest means of largest area. Widths aren't calculated, and a narrow line may stand taller.", "Stability away from Γ wasn't calculated.", "The values leave out spin–orbit coupling.", "The remaining notes are on the crystal's structure and ground state.", "In an intermetallic compound, boride, carbide or silicide of a transition metal, the gap in r²SCAN can be too wide as well as too narrow."], "caution": "Some of these results are doubtful; see the notes after them.", "values": {"lines_allowed_by_symmetry": 2, "strongest_line_cm-1": 184, "strongest_line_percent_of_area": 82, "strongest_line_efficiency_1e-9_per_cm_per_sr": 9200, "total_efficiency_1e-9_per_cm_per_sr": 11000, "lines": [{"frequency_cm-1": 184, "symmetry": "T2", "area_percent_of_strongest": 100, "kinetic_energy_and_motion": "Sn 51%, Ta 46%"}, {"frequency_cm-1": 261, "symmetry": "T2", "area_percent_of_strongest": 22, "kinetic_energy_and_motion": "Co 80%, Sn 16%"}], "optical_modes_by_where_symmetry_allows_them": {"Raman and infrared": "2T2"}, "mean_electronic_permittivity": 19.38}, "structure": {"cell": {"a": 5.919}, "sites": [["Ta", "4a", 0, 0, 0], ["Co", "4c", 0.25, 0.25, 0.25], ["Sn", "4b", 0.5, 0.5, 0.5]], "relaxed_in": "r²SCAN", "starting_structure": "a calculated one from the Materials Cloud three-dimensional crystals database, as copied in the data set Massive Atomic Diversity"}, "ground_state": {"method": "r²SCAN", "program": "dft", "energy_above_hull_meV_per_atom": 0, "magnetic_order": "none"}, "notes_on_the_results": {"notes": ["With a least direct gap of only 1.75 eV in r²SCAN, the Raman strengths are rough, and in our test a gap of 1.2 eV gave ZnO the wrong strongest line. They grow fast as a gap narrows, so any error in the gap shows in them, and a laser of 2.33 eV that is near the real gap, or above it, gives other strengths, by resonance.", "Polar modes are given at their transverse frequencies, with only the Raman area that is scattered within about 15 cm⁻¹ of those. Their longitudinal and oblique waves scatter at other frequencies, up to 316 cm⁻¹, and are left out of the lines, the total and the shares."]}, "run_times": {"this_property": ["r²SCAN DFPT Γ-point phonons, permittivity and Born charges with their ground state (3 atoms, 7×7×7 k-mesh, 7×7×7 k-mesh for the density and further k-points of its own for the field's response): 10 s on 4 vCPUs (Intel Xeon).", "r²SCAN DFPT Raman tensors and χ⁽²⁾ with their ground state (3 atoms, 6×6×6 k-mesh, 8×8×8 k-mesh for the density and further k-points of its own for the field's response): 13 s on 16 vCPUs (AMD EPYC).", "Together these used 4.1 vCPU-minutes."]}}